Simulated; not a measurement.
{"material": "amorphous Ti₅₆Ta₃₇Lu₇ oxide", "nominal_atomic_percent": {"Lu": 2.22, "O": 68.25, "Ta": 11.75, "Ti": 17.78}, "how_its_cells_were_made": "The learned potential PET-MAD-S 1.6 cooled 6 melts of about 101 atoms (starting temperature 3500 to 4200 K) at 78 to 93 K/ps, with its pressure corrected to DFT's, to 45% of their starting temperature, and then to 300 K in a few ps. VASP, in r²SCAN+rVV10 without spin, then relaxed each glass's atoms and volume at 0 K. Springs kept the hot anions from pairing. So fast a quench leaves more disorder than a real glass has, and the composition may really crystallise or unmix.", "cell": "Number 1 of 6. One cell's values scatter about the glass's.", "atoms_in_the_cell": {"Lu": 2, "O": 69, "Ta": 12, "Ti": 18}, "structure": {"method": "A learned potential's quench, last relaxed in r²SCAN+rVV10 by our DFT code.", "cubic_cell_side_angstrom": 10.753, "positions_angstrom": {"Lu": [[4.44, 0.83, 1.06], [3.28, 6.62, 5.54]], "O": [[9.8, 8.04, 5.28], [1.13, 6.29, 2.39], [6.42, 1.64, 0.53], [1.35, 8.64, 0.65], [5.94, 10.3, 2.02], [7.4, 9.3, 4.49], [3.59, 8.55, 6.52], [6.35, 7.64, 6.33], [10.11, 5.62, 4.14], [4.52, 6.2, 7.49], [0.96, 10.48, 8.2], [7.53, 6.53, 3.92], [3.35, 0.91, 9.92], [9.52, 10.4, 1.67], [9.42, 7.82, 2.69], [2.44, 2.95, 0.73], [6.93, 6.52, 0.19], [8.96, 1.9, 1.11], [3.76, 8.63, 1.12], [1.96, 6.01, 10.57], [6.52, 4.3, 7.38], [6.48, 1.21, 5.3], [2.81, 0.16, 2.32], [7.64, 8.95, 0.62], [1.13, 6.78, 5.52], [2.94, 3.04, 8.37], [0.97, 7.67, 7.93], [10.02, 0.63, 4.73], [3.78, 5.21, 1.41], [0.07, 4.2, 0.99], [4.55, 6.96, 10.35], [8.52, 6.06, 6.19], [5.98, 4.35, 1.62], [6.37, 3.83, 4.06], [2.5, 3.92, 3.13], [1.5, 9.91, 5.85], [9.09, 8.04, 7.8], [4.45, 5.61, 4.18], [0.7, 3.5, 9.14], [5.63, 9.87, 7.63], [2.6, 1.41, 4.81], [7.86, 3.84, 10.57], [0.38, 1.07, 10.25], [4.69, 3.21, 6.17], [5.0, 4.25, 9.55], [0.56, 9.13, 2.86], [5.36, 10.13, 10.3], [8.37, 3.57, 5.7], [9.35, 7.1, 0.45], [0.71, 2.22, 6.63], [8.33, 5.15, 2.18], [3.21, 8.72, 9.06], [6.05, 7.67, 2.16], [5.9, 1.8, 8.58], [4.6, 10.14, 4.43], [9.82, 9.11, 9.97], [9.46, 0.31, 7.46], [9.26, 3.16, 3.24], [2.48, 8.01, 3.8], [3.44, 0.33, 7.3], [0.74, 1.69, 2.58], [2.62, 4.83, 6.73], [6.55, 8.09, 9.16], [8.68, 2.82, 8.31], [4.37, 2.26, 2.75], [10.52, 5.0, 7.19], [8.26, 0.52, 9.91], [8.53, 5.82, 8.88], [7.74, 0.81, 2.99]], "Ta": [[4.59, 4.24, 2.96], [1.88, 2.19, 9.92], [10.37, 6.91, 6.79], [4.34, 4.28, 7.67], [5.65, 8.39, 0.39], [0.44, 7.36, 3.78], [7.83, 6.96, 1.95], [8.38, 7.61, 9.53], [7.61, 0.19, 1.15], [7.42, 2.24, 9.65], [8.39, 4.51, 7.47], [9.74, 1.32, 3.03]], "Ti": [[0.14, 0.52, 6.38], [9.12, 3.72, 1.23], [1.25, 3.75, 7.44], [8.58, 4.8, 4.18], [6.46, 2.99, 5.61], [2.72, 7.65, 10.5], [5.24, 8.08, 7.6], [2.47, 2.05, 3.15], [2.06, 9.12, 7.65], [5.33, 5.26, 0.22], [2.4, 9.16, 2.36], [10.09, 10.75, 9.17], [3.26, 10.62, 5.56], [6.32, 10.65, 4.04], [4.78, 0.31, 8.63], [10.27, 8.75, 1.16], [1.76, 4.9, 1.34], [7.84, 7.73, 5.27]]}}, "density": {"method": "The volume that VASP's r²SCAN+rVV10 gave after the learned potential's quench.", "known_error": "It was 4% from the measured density (root mean square) in 45 oxide glasses and dense films.", "g_per_cm3": 5.99}, "thermal_conductivity": {"method": "Calculated by the harmonic theory of Allen and Feldman, in r²SCAN+rVV10 without spin, by our plane-wave PAW DFT code. That relaxed the cell's atoms again at its volume, to 0.003 eV/Å, and found its force constants by perturbation theory, at 500 eV and Γ. They were interpolated to 4×4×4 wavevectors, with the long-ranged forces of the Born charges. A mode's diffusivity sums its couplings to the others by the heat flux, and we gave that sum's delta function a Gaussian's standard deviation of 1.2 meV, which is four spacings of the lower half of the modes. The modes have Bose–Einstein statistics, and the structure is frozen at every temperature. Anharmonicity, the long free paths of sound waves, any electrons' heat and a film's interfaces are left out.", "known_error": "It usually reads low, and it failed its check on films. For about 55 bulk oxide glasses at room temperature, it gave a median 0.8 of the measured value, and 0.65 to 1.1 for eight in ten. About a quarter of those were measured as diffusivities, which we multiplied by our own heat capacities. For 19 oxide and nitride films the median was 0.8 too, but that range was 0.5 to 1.6, and it predicted the changes between one laboratory's films no better than assuming none. In–Zn and In–Ga–Zn oxides read 0.45 to 0.75, and no oxide of Hf or Zr could be checked. Other temperatures are nearly unchecked, and the cold values can be much lower still, as Si₃N₄'s was at 100 K.", "at_300_k_w_per_m_k": 0.826, "along_x_y_and_z_at_300_k_w_per_m_k": [0.856, 0.822, 0.8], "by_temperature_w_per_m_k": {"100 K": 0.394, "150 K": 0.552, "200 K": 0.671, "250 K": 0.76, "300 K": 0.826, "400 K": 0.912, "500 K": 0.962, "600 K": 0.992}}, "dielectric_response": {"method": "Perturbation theory in r²SCAN+rVV10 by our DFT code, on a shifted 2×2×2 mesh, with the ions' part from the harmonic modes at Γ. One soft mode can dominate that part in a cell.", "known_error": "These weren't themselves checked against measurements. In 356 oxide cells both constants were a median 2% above those of a method in VASP, whose static constant erred by about 25% against measured oxides. That one was 1.6 to 1.8 times too high for five of nine films with much La or Zr, and only 0.4 to 0.6 of the four highest measured constants, those of Nb₂O₅, SrTa₂O₆, LaLuO₃ and a bismuth borate.", "electronic_dielectric_constant": 4.91, "static_dielectric_constant": 21.7, "mean_born_charges_e": {"Lu": 4.03, "O": -2.53, "Ta": 6.17, "Ti": 5.14}}, "run_times": ["r²SCAN+rVV10 relaxation, perturbation theory with a field and Allen–Feldman sums in our DFT code (101 atoms): 605 s on 16 vCPUs (AMD EPYC)."]}